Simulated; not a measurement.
{"formula": "TiNbCo2", "space_group": "P4/mmm", "property": "magnetocrystalline anisotropy and orbital moments", "method": {"name": "r²SCAN with spin–orbit coupling, in the projected form, by second variation, summed by tetrahedra", "program": "dft", "known_error": "On 20 ferromagnetic metals in our tests, given their measured structures and orders, it had the measured easy direction for 16 and the anisotropy constant within a factor of two for 10, but another order can reverse its sign. r²SCAN has no unique form for spins that can tilt. On 60 random magnets with small cells, in the DFT code but with smearing, older PAW data and coarser k-meshes, the spin–orbit part in its multicollinear form, which we trust less, differed from the projected form's by a median of 21%, and had the other sign for 6. In the projected form, second variation came within 10% of self-consistent runs for 56 of the 58 of those that had both."}, "notes": ["The anisotropy is for 0 K, and includes the dipolar energy. We haven't tested the orbital moments against measurements.", "The remaining notes are on the crystal's structure and ground state.", "r²SCAN puts the magnetic metals Cr, Fe and Co too low in energy beside many of their compounds, so one that has been made can seem unstable, most of all where that element is among its competing phases.", "r²SCAN can give a metal moments that are too large, or that the real one lacks, and can choose the wrong order."], "caution": "Some of these results are doubtful; see the notes after them.", "structure": {"cell": {"a": 3.032, "c": 6.087}, "sites": [["Ti", "1a", 0, 0, 0], ["Nb", "1b", 0, 0, 0.5], ["Co", "2h", 0.5, 0.5, 0.2388]], "relaxed_in": "r²SCAN", "starting_structure": "a calculated one from the Alexandria database"}, "values": {"anisotropy_constant_MJ_per_m3": -0.058, "anisotropy_energy_meV_per_magnetic_atom": -0.01, "easy_plane_at_right_angles_to": "c", "direction_is_clear_of_the_k_point_error": true, "field_that_turns_it_out_of_the_plane_T": 0.24, "spin_magnetisation_T": 0.61, "orbital_moments_μB": {"spins along c": {"Ti": -0.007, "Nb": -0.01, "Co": 0.052}, "spins along a": {"Ti": -0.015, "Nb": -0.013, "Co": 0.053}}}, "ground_state": {"method": "r²SCAN", "program": "dft", "energy_above_hull_meV_per_atom": 8, "magnetic_order": "ferromagnetic"}, "notes_on_the_results": {"notes": ["Spin–orbit coupling is added to the collinear state by second variation. In r²SCAN the spin moments within atomic spheres are Ti −0.22, Nb 0.26, Co 1.57 μB.", "The spins lie in the plane at right angles to c. Along c they cost 0.0101 meV per magnetic atom more, so K = −0.058 MJ/m³, to within about 0.011 from the k-points and how they are summed.", "In meV per magnetic atom, the energy along a less that along c is made of −0.0076 from spin–orbit coupling in second variation with smearing, −0.0016 from removing the smearing and −0.0009 from the dipolar fields between the atoms (without a sample's shape). Half the change in each element's spin–orbit energy is Ti +0.0084, Nb −0.0278, Co +0.0109. That splits what two elements cause together equally between them, and would add up to the first part if second order were exact.", "Orbital moments are means over a site's atoms, projected on orthogonalised (Löwdin) atomic orbitals, in second variation, and positive where parallel to the atom's spin.", "As a magnet it has no easy axis, and so no magnetic hardness.", "The elements' parts nearly cancel, so second variation may be far off a self-consistent result.", "The dipolar part is summed over the spin density of the run without spin–orbit coupling. It leaves out each atom's field on itself, taking an atom to be all the points that lie nearest to it. With touching spheres as the atoms, it would be −0.0010 meV per magnetic atom, in place of −0.0009.", "In its projected form, r²SCAN sees the spin density only along the direction that is being tested, so a tilt of the spins away from that direction has no exchange field.", "The finest k-mesh has 6,912 points. The directions' energies are summed on it by tetrahedra, which have no smearing but converge more slowly with the k-mesh. The density, the spin and orbital moments and the elements' shares have a Gaussian smearing of 0.1 eV. The PAW data and the cutoff, of 561 eV, are the defaults of the DFT code."]}, "run_times": {"this_property": ["r²SCAN single point (4 atoms, 864 k-points, spin-polarised): 16 s on 4 vCPUs (Intel Xeon).", "NumPy and SciPy, dipolar sum over the spin density: 2 s on 4 vCPUs (Intel Xeon).", "r²SCAN single point with force-theorem magnetic anisotropy, continued from the converged state (4 atoms, 864 k-points, 6,912-point k-mesh for the non-self-consistent bands, spin-polarised): 1.8 min on 4 vCPUs (Intel Xeon).", "Together these used 8.2 vCPU-minutes."]}}